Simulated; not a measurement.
{"formula": "Na2Mg2RuH8", "space_group": "Pbam", "property": "relaxed structure and formation energy", "method": {"name": "r²SCAN", "program": "dft", "known_error": "On compounds other than oxides and halides in our tests, it missed measured formation enthalpies by 0.06 eV per atom and volumes by 1.6% on average. Its competing phases and elements may have used any of our builds. Put on one zero, their energies agreed within 0.13 meV per atom in nine of ten, but about one magnetic run in fifty ended in another state."}, "notes": ["A learned potential took the relaxation's first steps, and DFT finished it. No distortion of lower symmetry was looked for, except any that an order of spins or orbitals brings, so the crystal may be unstable against one.", "The hull is built from a list of measured and predicted phases of these elements, in the same method. Most of those were relaxed by a learned potential and then loosely by DFT, which in a few left the potential's cell as it was.", "In our tests the cohesive energies of 22 transition metals missed by 0.4 eV per atom on average, and a compound carries its elements' errors in proportion.", "The formation energy leaves out zero-point energy, which matters with so much hydrogen.", "A label such as H1 counts that element's sites, in the structure's order.", "The formation energy is relative to bcc Na, hcp Mg, hcp Ru and H₂ molecules.", "Our list of phases has no other structure of this formula, so none was compared.", "The gap in r²SCAN is typically 20 to 30% too narrow, by our tests."], "values": {"formation_energy_eV_per_atom": -0.392, "energy_above_hull_meV_per_atom": 0, "cohesive_energy_eV_per_atom": 2.74, "band_gap_eV": 3.19, "gap_is_direct": false, "least_direct_gap_eV": 3.34, "density_g_per_cm3": 2.49, "volume_Å3_per_atom": 10.44, "magnetic_order": "none", "dimensions_of_bonding": 3, "is_polar": false, "nearest_neighbours_Å": {"Ru–H": 1.69, "Mg–H": 1.91, "Na–H": 2.28}, "neighbours": {"Na": "8 H at 2.28 to 2.58 Å", "Mg": "8 H (2 at 1.91 to 1.94 and 6 at 2.20 to 2.32 Å)", "Ru": "6 H (4 at 1.69 and 2 at 1.70 Å) [RuH₆ octahedron]", "H1": "1 Ru at 1.70 Å, 2 Na at 2.28 and 2.45 Å and 2 Mg at 2.32 Å", "H2": "2 Mg at 1.91 and 1.94 Å (151° apart) and 2 Na at 2.58 Å", "H3": "1 Ru at 1.69 Å, 2 Mg at 2.20 and 2.24 Å and 2 Na at 2.34 and 2.52 Å"}, "shortest_distances_of_other_pairs_Å": {"Mg–Ru": 2.74, "Mg–Mg": 2.94, "Na–Ru": 3.08, "Na–Na": 3.09, "Na–Mg": 3.36}, "lowest_mixture_of_other_formulas": [{"formula": "NaMg2RuH7", "space_group": "P6_3/mmc", "share_of_atoms": 0.846, "formation_energy_eV_per_atom": -0.392, "structure_is_by_analogy": true}, {"formula": "NaH", "space_group": "Fm-3m", "share_of_atoms": 0.154, "formation_energy_eV_per_atom": -0.288, "structure_is_from": "the Materials Project"}], "energy_above_that_mixture_meV_per_atom": -15}, "structure": {"cell": {"a": 5.337, "b": 11.005, "c": 4.619}, "sites": [["Na", "4g", 0.0016, 0.3595, 0], ["Mg", "4h", 0.041, 0.868, 0.5], ["Ru", "2a", 0, 0, 0], ["H", "4g", 0.0394, 0.847, 0], ["H", "4h", 0.1434, 0.2808, 0.5], ["H", "8i", 0.2264, 0.0137, 0.2528]], "relaxed_in": "r²SCAN", "before_relaxation": {"source": "a calculated one from the Materials Cloud three-dimensional crystals database, as copied in the data set Massive Atomic Diversity", "space_group": "Pbam", "cell": {"a": 5.324, "b": 11.056, "c": 4.592}, "sites": [["Na", "4g", 0.0008, 0.359, 0], ["Mg", "4h", 0.0391, 0.8685, 0.5], ["Ru", "2a", 0, 0, 0], ["H", "4g", 0.0348, 0.8476, 0], ["H", "4h", 0.1403, 0.2822, 0.5], ["H", "8i", 0.2285, 0.0126, 0.2531]]}}, "notes_on_the_results": {"notes": ["Through its 8 H, Na shares faces with 1 Na, 2 Mg and 1 Ru, edges with 2 Mg and 1 Ru, and corners with 4 Na, 6 Mg and 1 Ru. Through its 8 H, Mg shares faces with 2 Na, 1 Mg and 2 Ru, edges with 2 Na, and corners with 6 Na and 4 Mg. Through its 6 H, Ru shares faces with 2 Na and 4 Mg, edges with 2 Na, and corners with 2 Na.", "The relaxed crystal is itself among the listed phases, one from OQMD.", "No moments survive from a start with parallel spins.", "The band gap is indirect, from Γ to the zone-boundary point k = (0.5, 0.5, 0.5). The least direct gap lies at Γ. Here k is in the reciprocal axes of the conventional cell."]}, "run_times": {"relaxation_and_ground_state": ["The learned potential PET-MAD, first guess at the structure, which DFT may not use (26 atoms): 11 s on 4 vCPUs (AMD EPYC).", "r²SCAN single point (26 atoms, 40 k-points, spin-polarised): 14 s on 4 vCPUs (AMD EPYC).", "r²SCAN single point (26 atoms, 144 k-points): 6 s on 16 vCPUs (AMD EPYC).", "r²SCAN relaxation (26 atoms, 40 k-points, 5 steps): 8 s on 16 vCPUs (AMD EPYC).", "r²SCAN single point with band energies (26 atoms, 40 k-points, bands at 79 k-points): 8 s on 16 vCPUs (AMD EPYC).", "r²SCAN single point with band energies (26 atoms, 40 k-points, bands at 8 k-points): 9 s on 4 vCPUs (AMD EPYC).", "Together these used 8.1 vCPU-minutes."]}}